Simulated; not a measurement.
{"series": "the step X–H → bare X + H on a nearby anion (X is the site's own atom), at the dangling bonds in a stack of GeO₂ on Ge(001)", "what_changes": "the site", "about": "These values are gathered from the members' own records, and the series may have further members that aren't given here. A pair of members is compared in the methods that have both. The methods disagree on it if two put it in opposite orders, each by more than any stated margin, and it's otherwise too close to tell if one is within that margin. Signs are counted likewise. A percentage is null where the mean size is within the margin. Agreement between methods doesn't show that they're right.", "quantities": [{"quantity": "the barrier from the start, in eV", "methods_and_checks": ["Plane-wave PAW DFT, with waves that fade out about a cutoff of 510 eV and end at 561, the one k-point (¼, ¼, ¼) and 0.01 eV of Gaussian smearing. A learned potential proposed each route, and r²SCAN and HSE06 each relaxed its ends and its elastic band, unless a member's note says otherwise. The other hybrids are single points on HSE06's path, and the other functionals on r²SCAN's. Each member has its own lowest route, so the partner atoms can differ, as well as what the series changes. A route has a start and an end. Each is this route's own local minimum, with the reactants or the products side by side, and their lowest form can lie well under it. Against 10 measured activation energies of H₂'s reaction with dangling bonds and of the H's loss, with zero-point terms, HSE06 was 0.35 eV off on average (16% of their size). That missed our marks, but beat predicting no change between like cases. The others' mean misses were: HISS 0.36 eV (17%), r²SCAN 0.39 eV (18%). At the Si and Ge of a channel, its barriers counted from H₂ in the gas were on average 0.33 eV too low (21%), and its energies to free an H atom 0.48 eV too high (18%). Some of the measured barriers count from H₂ dissolved in the oxide, which could move that first error by 0.1 eV (6%) either way. Those are all in Si, SiGe, SiC or SiO₂, and no other material's, passivant's or step's energy was checked."], "members": [{"member": "a dangling bond on Ge, backed by three Ge, at H101, 1.5 Å into the Ge from interface 2, Ge(001) under GeO₂", "HSE06": 0.68, "HISS": 0.87, "r²SCAN": 0.64, "RPBE": 0.45}, {"member": "a dangling bond on Ge, backed by three Ge, at H98, 0.9 Å into the Ge from interface 1, Ge(001) under GeO₂", "HSE06": 0.65, "HISS": 0.87, "r²SCAN": 0.61, "RPBE": 0.37}, {"member": "a dangling bond on Ge, backed by three O, at H104, 3.7 Å into the amorphous GeO₂ from interface 2, Ge(001) under GeO₂", "HSE06": 1.13, "HISS": 1.38, "r²SCAN": 1.05, "RPBE": 0.78}, {"member": "a dangling bond on Ge, backed by two Ge and one O, at H99, 0.9 Å into the Ge from interface 1, Ge(001) under GeO₂", "HSE06": 0.83, "HISS": 1.01, "r²SCAN": 0.8, "RPBE": 0.64}, {"member": "a dangling bond on O, backed by one Ge, at H106, 5.0 Å into the amorphous GeO₂ from interface 2, Ge(001) under GeO₂", "HSE06": 1.97, "HISS": 2.17, "r²SCAN": 1.87, "RPBE": 1.74}], "agreement": {"margin": 0.05, "all methods": {"on_each_member's_sign": {"agree": 5, "disagree": 0}, "on_each_pair's_order": {"agree": 9, "disagree": 0, "too_close_to_tell": 1}}, "HISS against HSE06": {"on_each_member's_sign": {"agree": 5, "disagree": 0}, "on_each_pair's_order": {"agree": 9, "disagree": 0, "too_close_to_tell": 1}, "mean_difference": 0.208, "mean_absolute_difference_as_percent_of_the_mean_size": 19.8, "mean_absolute_difference_in_changes_between_members_as_percent_of_their_mean_size": 5.5}, "r²SCAN against HSE06": {"on_each_member's_sign": {"agree": 5, "disagree": 0}, "on_each_pair's_order": {"agree": 9, "disagree": 0, "too_close_to_tell": 1}, "mean_difference": -0.058, "mean_absolute_difference_as_percent_of_the_mean_size": 5.5, "mean_absolute_difference_in_changes_between_members_as_percent_of_their_mean_size": 5.8}, "RPBE against HSE06": {"on_each_member's_sign": {"agree": 5, "disagree": 0}, "on_each_pair's_order": {"agree": 9, "disagree": 0, "too_close_to_tell": 1}, "mean_difference": -0.256, "mean_absolute_difference_as_percent_of_the_mean_size": 24.3, "mean_absolute_difference_in_changes_between_members_as_percent_of_their_mean_size": 12.0}}}, {"quantity": "the reverse barrier, in eV", "methods_and_checks": ["Plane-wave PAW DFT, with waves that fade out about a cutoff of 510 eV and end at 561, the one k-point (¼, ¼, ¼) and 0.01 eV of Gaussian smearing. A learned potential proposed each route, and r²SCAN and HSE06 each relaxed its ends and its elastic band, unless a member's note says otherwise. The other hybrids are single points on HSE06's path, and the other functionals on r²SCAN's. Each member has its own lowest route, so the partner atoms can differ, as well as what the series changes. A route has a start and an end. Each is this route's own local minimum, with the reactants or the products side by side, and their lowest form can lie well under it. Against 10 measured activation energies of H₂'s reaction with dangling bonds and of the H's loss, with zero-point terms, HSE06 was 0.35 eV off on average (16% of their size). That missed our marks, but beat predicting no change between like cases. The others' mean misses were: HISS 0.36 eV (17%), r²SCAN 0.39 eV (18%). At the Si and Ge of a channel, its barriers counted from H₂ in the gas were on average 0.33 eV too low (21%), and its energies to free an H atom 0.48 eV too high (18%). Some of the measured barriers count from H₂ dissolved in the oxide, which could move that first error by 0.1 eV (6%) either way. Those are all in Si, SiGe, SiC or SiO₂, and no other material's, passivant's or step's energy was checked."], "members": [{"member": "a dangling bond on Ge, backed by three Ge, at H101, 1.5 Å into the Ge from interface 2, Ge(001) under GeO₂", "HSE06": 0.22, "HISS": 0.25, "r²SCAN": 0.16, "RPBE": 0.18}, {"member": "a dangling bond on Ge, backed by three Ge, at H98, 0.9 Å into the Ge from interface 1, Ge(001) under GeO₂", "HSE06": 0.23, "HISS": 0.27, "r²SCAN": 0.18, "RPBE": 0.17}, {"member": "a dangling bond on Ge, backed by three O, at H104, 3.7 Å into the amorphous GeO₂ from interface 2, Ge(001) under GeO₂", "HSE06": 0.06, "HISS": 0.09, "r²SCAN": 0.05, "RPBE": 0.02}, {"member": "a dangling bond on Ge, backed by two Ge and one O, at H99, 0.9 Å into the Ge from interface 1, Ge(001) under GeO₂", "HSE06": 0.08, "HISS": 0.09, "r²SCAN": 0.05, "RPBE": 0.09}, {"member": "a dangling bond on O, backed by one Ge, at H106, 5.0 Å into the amorphous GeO₂ from interface 2, Ge(001) under GeO₂", "HSE06": 0.21, "HISS": 0.22, "r²SCAN": 0.23, "RPBE": 0.28}], "agreement": {"margin": 0.05, "all methods": {"on_each_member's_sign": {"agree": 3, "disagree": 0, "too_close_to_tell": 2}, "on_each_pair's_order": {"agree": 6, "disagree": 0, "too_close_to_tell": 4}}, "HISS against HSE06": {"on_each_member's_sign": {"agree": 5, "disagree": 0}, "on_each_pair's_order": {"agree": 6, "disagree": 0, "too_close_to_tell": 4}, "mean_difference": 0.024, "mean_absolute_difference_as_percent_of_the_mean_size": 15.0, "mean_absolute_difference_in_changes_between_members_as_percent_of_their_mean_size": 16.7}, "r²SCAN against HSE06": {"on_each_member's_sign": {"agree": 3, "disagree": 0, "too_close_to_tell": 2}, "on_each_pair's_order": {"agree": 6, "disagree": 0, "too_close_to_tell": 4}, "mean_difference": -0.026, "mean_absolute_difference_as_percent_of_the_mean_size": 21.3, "mean_absolute_difference_in_changes_between_members_as_percent_of_their_mean_size": 41.7}, "RPBE against HSE06": {"on_each_member's_sign": {"agree": 4, "disagree": 0, "too_close_to_tell": 1}, "on_each_pair's_order": {"agree": 6, "disagree": 0, "too_close_to_tell": 4}, "mean_difference": -0.012, "mean_absolute_difference_as_percent_of_the_mean_size": 27.5, "mean_absolute_difference_in_changes_between_members_as_percent_of_their_mean_size": 64.6}}}, {"quantity": "the reaction energy, in eV", "methods_and_checks": ["Plane-wave PAW DFT, with waves that fade out about a cutoff of 510 eV and end at 561, the one k-point (¼, ¼, ¼) and 0.01 eV of Gaussian smearing. A learned potential proposed each route, and r²SCAN and HSE06 each relaxed its ends and its elastic band, unless a member's note says otherwise. The other hybrids are single points on HSE06's path, and the other functionals on r²SCAN's. Each member has its own lowest route, so the partner atoms can differ, as well as what the series changes. A route has a start and an end. Each is this route's own local minimum, with the reactants or the products side by side, and their lowest form can lie well under it. Against 10 measured activation energies of H₂'s reaction with dangling bonds and of the H's loss, with zero-point terms, HSE06 was 0.35 eV off on average (16% of their size). That missed our marks, but beat predicting no change between like cases. The others' mean misses were: HISS 0.36 eV (17%), r²SCAN 0.39 eV (18%). At the Si and Ge of a channel, its barriers counted from H₂ in the gas were on average 0.33 eV too low (21%), and its energies to free an H atom 0.48 eV too high (18%). Some of the measured barriers count from H₂ dissolved in the oxide, which could move that first error by 0.1 eV (6%) either way. Those are all in Si, SiGe, SiC or SiO₂, and no other material's, passivant's or step's energy was checked."], "members": [{"member": "a dangling bond on Ge, backed by three Ge, at H101, 1.5 Å into the Ge from interface 2, Ge(001) under GeO₂", "HSE06": 0.46, "HISS": 0.63, "r²SCAN": 0.48, "RPBE": 0.27}, {"member": "a dangling bond on Ge, backed by three Ge, at H98, 0.9 Å into the Ge from interface 1, Ge(001) under GeO₂", "HSE06": 0.41, "HISS": 0.59, "r²SCAN": 0.42, "RPBE": 0.2}, {"member": "a dangling bond on Ge, backed by three O, at H104, 3.7 Å into the amorphous GeO₂ from interface 2, Ge(001) under GeO₂", "HSE06": 1.07, "HISS": 1.29, "r²SCAN": 1.0, "RPBE": 0.76}, {"member": "a dangling bond on Ge, backed by two Ge and one O, at H99, 0.9 Å into the Ge from interface 1, Ge(001) under GeO₂", "HSE06": 0.75, "HISS": 0.92, "r²SCAN": 0.75, "RPBE": 0.55}, {"member": "a dangling bond on O, backed by one Ge, at H106, 5.0 Å into the amorphous GeO₂ from interface 2, Ge(001) under GeO₂", "HSE06": 1.76, "HISS": 1.95, "r²SCAN": 1.64, "RPBE": 1.46}], "agreement": {"margin": 0.05, "all methods": {"on_each_member's_sign": {"agree": 5, "disagree": 0}, "on_each_pair's_order": {"agree": 9, "disagree": 0, "too_close_to_tell": 1}}, "HISS against HSE06": {"on_each_member's_sign": {"agree": 5, "disagree": 0}, "on_each_pair's_order": {"agree": 9, "disagree": 0, "too_close_to_tell": 1}, "mean_difference": 0.186, "mean_absolute_difference_as_percent_of_the_mean_size": 20.9, "mean_absolute_difference_in_changes_between_members_as_percent_of_their_mean_size": 3.6}, "r²SCAN against HSE06": {"on_each_member's_sign": {"agree": 5, "disagree": 0}, "on_each_pair's_order": {"agree": 9, "disagree": 0, "too_close_to_tell": 1}, "mean_difference": -0.032, "mean_absolute_difference_as_percent_of_the_mean_size": 4.9, "mean_absolute_difference_in_changes_between_members_as_percent_of_their_mean_size": 10.9}, "RPBE against HSE06": {"on_each_member's_sign": {"agree": 5, "disagree": 0}, "on_each_pair's_order": {"agree": 9, "disagree": 0, "too_close_to_tell": 1}, "mean_difference": -0.242, "mean_absolute_difference_as_percent_of_the_mean_size": 27.2, "mean_absolute_difference_in_changes_between_members_as_percent_of_their_mean_size": 10.3}}}, {"quantity": "the top's height over the separated reactants, with the site neutral, any molecule in the gas and any carrier at the band edge of Ge, in eV", "methods_and_checks": ["Plane-wave PAW DFT, with waves that fade out about a cutoff of 510 eV and end at 561, the one k-point (¼, ¼, ¼) and 0.01 eV of Gaussian smearing. A learned potential proposed each route, and r²SCAN and HSE06 each relaxed its ends and its elastic band, unless a member's note says otherwise. The other hybrids are single points on HSE06's path, and the other functionals on r²SCAN's. Each member has its own lowest route, so the partner atoms can differ, as well as what the series changes. A route has a start and an end. Each is this route's own local minimum, with the reactants or the products side by side, and their lowest form can lie well under it. Against 10 measured activation energies of H₂'s reaction with dangling bonds and of the H's loss, with zero-point terms, HSE06 was 0.35 eV off on average (16% of their size). That missed our marks, but beat predicting no change between like cases. The others' mean misses were: HISS 0.36 eV (17%), r²SCAN 0.39 eV (18%). At the Si and Ge of a channel, its barriers counted from H₂ in the gas were on average 0.33 eV too low (21%), and its energies to free an H atom 0.48 eV too high (18%). Some of the measured barriers count from H₂ dissolved in the oxide, which could move that first error by 0.1 eV (6%) either way. Those are all in Si, SiGe, SiC or SiO₂, and no other material's, passivant's or step's energy was checked."], "members": [{"member": "a dangling bond on Ge, backed by three Ge, at H101, 1.5 Å into the Ge from interface 2, Ge(001) under GeO₂", "HSE06": 0.68, "HISS": 0.87, "r²SCAN": 0.64, "RPBE": 0.45}, {"member": "a dangling bond on Ge, backed by three Ge, at H98, 0.9 Å into the Ge from interface 1, Ge(001) under GeO₂", "HSE06": 0.65, "HISS": 0.86, "r²SCAN": 0.61, "RPBE": 0.37}, {"member": "a dangling bond on Ge, backed by three O, at H104, 3.7 Å into the amorphous GeO₂ from interface 2, Ge(001) under GeO₂", "HSE06": 1.13, "HISS": 1.38, "r²SCAN": 1.05, "RPBE": 0.78}, {"member": "a dangling bond on Ge, backed by two Ge and one O, at H99, 0.9 Å into the Ge from interface 1, Ge(001) under GeO₂", "HSE06": 0.83, "HISS": 1.01, "r²SCAN": 0.8, "RPBE": 0.64}, {"member": "a dangling bond on O, backed by one Ge, at H106, 5.0 Å into the amorphous GeO₂ from interface 2, Ge(001) under GeO₂", "HSE06": 1.97, "HISS": 2.17, "r²SCAN": 1.87, "RPBE": 1.74}], "agreement": {"margin": 0.05, "all methods": {"on_each_member's_sign": {"agree": 5, "disagree": 0}, "on_each_pair's_order": {"agree": 9, "disagree": 0, "too_close_to_tell": 1}}, "HISS against HSE06": {"on_each_member's_sign": {"agree": 5, "disagree": 0}, "on_each_pair's_order": {"agree": 9, "disagree": 0, "too_close_to_tell": 1}, "mean_difference": 0.206, "mean_absolute_difference_as_percent_of_the_mean_size": 19.6, "mean_absolute_difference_in_changes_between_members_as_percent_of_their_mean_size": 5.2}, "r²SCAN against HSE06": {"on_each_member's_sign": {"agree": 5, "disagree": 0}, "on_each_pair's_order": {"agree": 9, "disagree": 0, "too_close_to_tell": 1}, "mean_difference": -0.058, "mean_absolute_difference_as_percent_of_the_mean_size": 5.5, "mean_absolute_difference_in_changes_between_members_as_percent_of_their_mean_size": 5.8}, "RPBE against HSE06": {"on_each_member's_sign": {"agree": 5, "disagree": 0}, "on_each_pair's_order": {"agree": 9, "disagree": 0, "too_close_to_tell": 1}, "mean_difference": -0.256, "mean_absolute_difference_as_percent_of_the_mean_size": 24.3, "mean_absolute_difference_in_changes_between_members_as_percent_of_their_mean_size": 12.0}}}]}